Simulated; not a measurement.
{"material": "amorphous Ga₀.₇Ta₀.₃O₁.₈ on GaN", "family": "amorphous insulators on GaN and silicon carbide", "design": {"channel": "GaN", "host": "Ga", "guest": "Ta", "share": 0.3, "nitrogen": 0}, "what": "one periodic stack of amorphous Ga₀.₇Ta₀.₃O₁.₈ and GaN(0001), with two interfaces", "formula": "Ga148Ta12H18N120O81", "method": "Quenched from the melt with the learned potential PET-MAD, and partly relaxed in r²SCAN with the channel's inner planes held. The barriers use this stack's line-up, HSE06 edges for the channel, and dielectric-dependent PBE0 edges for the vibrating glass. The channel is two mirrored halves, whose backs are capped with hydrogen and face each other across a gap.", "check_against_measurements": {"summary": "Barriers for holes were compared with 18 photoemission values from three groups, mostly of simple oxides on GaN. A change of insulator within one group's values was 0.63 eV off, against 1.03 eV for predicting no change, but among the metal oxides alone it was hardly better than predicting no change. Barriers for electrons failed the same check (1.6 eV off, no better than no change), and oxynitrides, the interface's own dipole and the other properties are unchecked.", "properties": {"barrier for holes": {"bar": "missed, with an error in a change of 0.63 eV, where 0.5 was allowed and predicting no change gives 1.03", "least_change_taken_as_resolved": "0.65 eV"}}, "failed": {"barrier for electrons": "an error in a change of 1.63 eV, against a bar of 0.50 and 1.60 for predicting no change"}}, "caveats": ["The hybrid's gaps of these glasses can miss those of real films by about 2 eV either way. Silica's is 9.9 eV against a measured 8.9 (Afanas'ev and Stesmans, 2000), and MgO's barriers on GaN are 2.3 eV for holes and 0.1 for electrons, against a measured 1.2 and 2.8 (Supardan and colleagues, 2019)."], "caution": "Some of these results are doubtful; see the notes after them.", "against_photoemission": "This very pair wasn't compared. In the check's Ga₂O₃ on GaN, the insulator's conduction edge over the channel's valence edge is 0.38 eV below one group's measured value, and the barrier for holes is within 0.1 eV of one group's measured value. This design may miss by another amount.", "quench_ps": 14.1, "barriers_ev": {"electrons": 1.272, "holes": 1.226}, "r2scan_gap_at_one_k_point_ev": 2.1, "largest_force_left_ev_angstrom": 0.111, "structure_from_learned_potential": {"lattice_angstrom": [[9.567, 5.524, 0.0], [-9.567, 5.524, 0.0], [0.0, 0.0, 45.982]], "sites_fractional": [["Ga", 0.002, 0.5035, 0.6105], ["Ga", 0.165, 0.8344, 0.6098], ["Ga", 0.9975, 0.9987, 0.6092], ["Ga", 0.1608, 0.3319, 0.6119], ["Ga", 0.3346, 0.6712, 0.6095], ["Ga", 0.3294, 0.1682, 0.6124], ["Ga", 0.4932, 0.4962, 0.6107], ["Ga", 0.6658, 0.8324, 0.6076], ["Ga", 0.4996, 0.0013, 0.6108], ["Ga", 0.6619, 0.3274, 0.609], ["Ga", 0.8286, 0.6621, 0.6114], ["Ga", 0.8367, 0.1675, 0.6079], ["N", 0.1668, 0.67, 0.5959], ["N", 0.3326, 0.003, 0.5973], ["N", 0.1633, 0.1675, 0.5965], ["N", 0.329, 0.4998, 0.5974], ["N", 0.5003, 0.8361, 0.5954], ["N", 0.4945, 0.3311, 0.596], ["N", 0.6609, 0.6622, 0.5963], ["N", 0.833, 0.9986, 0.5948], ["N", 0.6674, 0.1641, 0.5959], ["N", 0.832, 0.4962, 0.5965], ["N", 0.9958, 0.8298, 0.5965], ["N", 0.001, 0.3375, 0.5958], ["Ga", 0.1665, 0.6671, 0.5537], ["Ga", 0.3334, 0.001, 0.5544], ["Ga", 0.1667, 0.1672, 0.5542], ["Ga", 0.3327, 0.4996, 0.5543], ["Ga", 0.4999, 0.834, 0.5534], ["Ga", 0.4987, 0.3328, 0.5539], ["Ga", 0.6658, 0.6654, 0.5539], ["Ga", 0.8338, 0.9999, 0.553], ["Ga", 0.6665, 0.1661, 0.5535], ["Ga", 0.8335, 0.4995, 0.5541], ["Ga", 0.999, 0.8324, 0.554], ["Ga", 0.0011, 0.3346, 0.5537], ["N", 0.0, 0.5, 0.5398], ["N", 0.1667, 0.8333, 0.5398], ["N", 0.0, 0.0, 0.5398], ["N", 0.1667, 0.3333, 0.5398], ["N", 0.3333, 0.6667, 0.5398], ["N", 0.3333, 0.1667, 0.5398], ["N", 0.5, 0.5, 0.5398], ["N", 0.6667, 0.8333, 0.5398], ["N", 0.5, 0.0, 0.5398], ["N", 0.6667, 0.3333, 0.5398], ["N", 0.8333, 0.6667, 0.5398], ["N", 0.8333, 0.1667, 0.5398], ["Ga", 0.0, 0.5, 0.4972], ["Ga", 0.1667, 0.8333, 0.4972], ["Ga", 0.0, 0.0, 0.4972], ["Ga", 0.1667, 0.3333, 0.4972], ["Ga", 0.3333, 0.6667, 0.4972], ["Ga", 0.3333, 0.1667, 0.4972], ["Ga", 0.5, 0.5, 0.4972], ["Ga", 0.6667, 0.8333, 0.4972], ["Ga", 0.5, 0.0, 0.4972], ["Ga", 0.6667, 0.3333, 0.4972], ["Ga", 0.8333, 0.6667, 0.4972], ["Ga", 0.8333, 0.1667, 0.4972], ["N", 0.1667, 0.6667, 0.4833], ["N", 0.3333, 1.0, 0.4833], ["N", 0.1667, 0.1667, 0.4833], ["N", 0.3333, 0.5, 0.4833], ["N", 0.5, 0.8333, 0.4833], ["N", 0.5, 0.3333, 0.4833], ["N", 0.6667, 0.6667, 0.4833], ["N", 0.8333, 1.0, 0.4833], ["N", 0.6667, 0.1667, 0.4833], ["N", 0.8333, 0.5, 0.4833], ["N", 0.0, 0.8333, 0.4833], ["N", 1.0, 0.3333, 0.4833], ["Ga", 0.1667, 0.6667, 0.4407], ["Ga", 0.3333, 1.0, 0.4407], ["Ga", 0.1667, 0.1667, 0.4407], ["Ga", 0.3333, 0.5, 0.4407], ["Ga", 0.5, 0.8333, 0.4407], ["Ga", 0.5, 0.3333, 0.4407], ["Ga", 0.6667, 0.6667, 0.4407], ["Ga", 0.8333, 1.0, 0.4407], ["Ga", 0.6667, 0.1667, 0.4407], ["Ga", 0.8333, 0.5, 0.4407], ["Ga", 0.0, 0.8333, 0.4407], ["Ga", 1.0, 0.3333, 0.4407], ["N", 0.0, 0.5, 0.4268], ["N", 0.1667, 0.8333, 0.4268], ["N", 0.0, 0.0, 0.4268], ["N", 0.1667, 0.3333, 0.4268], ["N", 0.3333, 0.6667, 0.4268], ["N", 0.3333, 0.1667, 0.4268], ["N", 0.5, 0.5, 0.4268], ["N", 0.6667, 0.8333, 0.4268], ["N", 0.5, 0.0, 0.4268], ["N", 0.6667, 0.3333, 0.4268], ["N", 0.8333, 0.6667, 0.4268], ["N", 0.8333, 0.1667, 0.4268], ["Ga", 0.0, 0.5, 0.3843], ["Ga", 0.1667, 0.8333, 0.3843], ["Ga", 0.0, 0.0, 0.3843], ["Ga", 0.1667, 0.3333, 0.3843], ["Ga", 0.3333, 0.6667, 0.3843], ["Ga", 0.3333, 0.1667, 0.3843], ["Ga", 0.5, 0.5, 0.3843], ["Ga", 0.6667, 0.8333, 0.3843], ["Ga", 0.5, 0.0, 0.3843], ["Ga", 0.6667, 0.3333, 0.3843], ["Ga", 0.8333, 0.6667, 0.3843], ["Ga", 0.8333, 0.1667, 0.3843], ["N", 0.1667, 0.6667, 0.3703], ["N", 0.3333, 1.0, 0.3703], ["N", 0.1667, 0.1667, 0.3703], ["N", 0.3333, 0.5, 0.3703], ["N", 0.5, 0.8333, 0.3703], ["N", 0.5, 0.3333, 0.3703], ["N", 0.6667, 0.6667, 0.3703], ["N", 0.8333, 1.0, 0.3703], ["N", 0.6667, 0.1667, 0.3703], ["N", 0.8333, 0.5, 0.3703], ["N", 0.0, 0.8333, 0.3703], ["N", 1.0, 0.3333, 0.3703], ["H", 0.3333, 1.0, 0.3482], ["H", 0.1667, 0.1667, 0.3482], ["H", 0.3333, 0.5, 0.3482], ["H", 0.5, 0.8333, 0.3482], ["H", 0.6667, 0.6667, 0.3482], ["H", 0.6667, 0.1667, 0.3482], ["H", 0.8333, 0.5, 0.3482], ["H", 0.0, 0.8333, 0.3482], ["H", 1.0, 0.3333, 0.3482], ["Ga", 0.0029, 0.5034, 0.0017], ["Ga", 0.1714, 0.8415, 0.9989], ["Ga", 0.0019, 0.0053, 0.0019], ["Ga", 0.1685, 0.3399, 0.003], ["Ga", 0.3339, 0.6756, 0.0004], ["Ga", 0.3336, 0.172, 0.9996], ["Ga", 0.5025, 0.5084, 0.0011], ["Ga", 0.6701, 0.8379, 0.0003], ["Ga", 0.5085, 0.0095, 0.9999], ["Ga", 0.6733, 0.3394, 0.9983], ["Ga", 0.837, 0.6704, 0.0006], ["Ga", 0.8387, 0.1746, 0.9993], ["N", 0.1683, 0.6744, 0.0139], ["N", 0.3391, 0.0079, 0.0131], ["N", 0.169, 0.1718, 0.0149], ["N", 0.336, 0.509, 0.0148], ["N", 0.5043, 0.84, 0.0138], ["N", 0.5033, 0.3387, 0.0121], ["N", 0.6706, 0.6711, 0.0143], ["N", 0.834, 0.0055, 0.0137], ["N", 0.6739, 0.1759, 0.0144], ["N", 0.8358, 0.5046, 0.0142], ["N", 0.0036, 0.8371, 0.0142], ["N", 0.002, 0.3374, 0.0155], ["Ga", 0.1671, 0.668, 0.0564], ["Ga", 0.3343, 0.001, 0.0559], ["Ga", 0.1672, 0.167, 0.057], ["Ga", 0.3339, 0.5016, 0.0569], ["Ga", 0.5008, 0.8345, 0.0563], ["Ga", 0.5009, 0.3337, 0.0557], ["Ga", 0.6675, 0.6672, 0.0567], ["Ga", 0.8331, 0.001, 0.0564], ["Ga", 0.6681, 0.1683, 0.0563], ["Ga", 0.8331, 0.5001, 0.0565], ["Ga", 0.0007, 0.8332, 0.0565], ["Ga", 0.9995, 0.3332, 0.0572], ["N", 0.0, 0.5, 0.0704], ["N", 0.1667, 0.8333, 0.0704], ["N", 0.0, 0.0, 0.0704], ["N", 0.1667, 0.3333, 0.0704], ["N", 0.3333, 0.6667, 0.0704], ["N", 0.3333, 0.1667, 0.0704], ["N", 0.5, 0.5, 0.0704], ["N", 0.6667, 0.8333, 0.0704], ["N", 0.5, 0.0, 0.0704], ["N", 0.6667, 0.3333, 0.0704], ["N", 0.8333, 0.6667, 0.0704], ["N", 0.8333, 0.1667, 0.0704], ["Ga", 0.0, 0.5, 0.113], ["Ga", 0.1667, 0.8333, 0.113], ["Ga", 0.0, 0.0, 0.113], ["Ga", 0.1667, 0.3333, 0.113], ["Ga", 0.3333, 0.6667, 0.113], ["Ga", 0.3333, 0.1667, 0.113], ["Ga", 0.5, 0.5, 0.113], ["Ga", 0.6667, 0.8333, 0.113], ["Ga", 0.5, 0.0, 0.113], ["Ga", 0.6667, 0.3333, 0.113], ["Ga", 0.8333, 0.6667, 0.113], ["Ga", 0.8333, 0.1667, 0.113], ["N", 0.1667, 0.6667, 0.1269], ["N", 0.3333, 1.0, 0.1269], ["N", 0.1667, 0.1667, 0.1269], ["N", 0.3333, 0.5, 0.1269], ["N", 0.5, 0.8333, 0.1269], ["N", 0.5, 0.3333, 0.1269], ["N", 0.6667, 0.6667, 0.1269], ["N", 0.8333, 1.0, 0.1269], ["N", 0.6667, 0.1667, 0.1269], ["N", 0.8333, 0.5, 0.1269], ["N", 0.0, 0.8333, 0.1269], ["N", 1.0, 0.3333, 0.1269], ["Ga", 0.1667, 0.6667, 0.1694], ["Ga", 0.3333, 1.0, 0.1694], ["Ga", 0.1667, 0.1667, 0.1694], ["Ga", 0.3333, 0.5, 0.1694], ["Ga", 0.5, 0.8333, 0.1694], ["Ga", 0.5, 0.3333, 0.1694], ["Ga", 0.6667, 0.6667, 0.1694], ["Ga", 0.8333, 1.0, 0.1694], ["Ga", 0.6667, 0.1667, 0.1694], ["Ga", 0.8333, 0.5, 0.1694], ["Ga", 0.0, 0.8333, 0.1694], ["Ga", 1.0, 0.3333, 0.1694], ["N", 0.0, 0.5, 0.1834], ["N", 0.1667, 0.8333, 0.1834], ["N", 0.0, 0.0, 0.1834], ["N", 0.1667, 0.3333, 0.1834], ["N", 0.3333, 0.6667, 0.1834], ["N", 0.3333, 0.1667, 0.1834], ["N", 0.5, 0.5, 0.1834], ["N", 0.6667, 0.8333, 0.1834], ["N", 0.5, 0.0, 0.1834], ["N", 0.6667, 0.3333, 0.1834], ["N", 0.8333, 0.6667, 0.1834], ["N", 0.8333, 0.1667, 0.1834], ["Ga", 0.0, 0.5, 0.2259], ["Ga", 0.1667, 0.8333, 0.2259], ["Ga", 0.0, 0.0, 0.2259], ["Ga", 0.1667, 0.3333, 0.2259], ["Ga", 0.3333, 0.6667, 0.2259], ["Ga", 0.3333, 0.1667, 0.2259], ["Ga", 0.5, 0.5, 0.2259], ["Ga", 0.6667, 0.8333, 0.2259], ["Ga", 0.5, 0.0, 0.2259], ["Ga", 0.6667, 0.3333, 0.2259], ["Ga", 0.8333, 0.6667, 0.2259], ["Ga", 0.8333, 0.1667, 0.2259], ["N", 0.1667, 0.6667, 0.2398], ["N", 0.3333, 1.0, 0.2398], ["N", 0.1667, 0.1667, 0.2398], ["N", 0.3333, 0.5, 0.2398], ["N", 0.5, 0.8333, 0.2398], ["N", 0.5, 0.3333, 0.2398], ["N", 0.6667, 0.6667, 0.2398], ["N", 0.8333, 1.0, 0.2398], ["N", 0.6667, 0.1667, 0.2398], ["N", 0.8333, 0.5, 0.2398], ["N", 0.0, 0.8333, 0.2398], ["N", 1.0, 0.3333, 0.2398], ["H", 0.3333, 1.0, 0.262], ["H", 0.1667, 0.1667, 0.262], ["H", 0.3333, 0.5, 0.262], ["H", 0.5, 0.8333, 0.262], ["H", 0.6667, 0.6667, 0.262], ["H", 0.6667, 0.1667, 0.262], ["H", 0.8333, 0.5, 0.262], ["H", 0.0, 0.8333, 0.262], ["H", 1.0, 0.3333, 0.262], ["O", 0.3012, 0.1796, 0.9591], ["Ga", 0.2207, 0.7316, 0.9332], ["O", 0.7212, 0.6889, 0.7423], ["O", 0.5014, 0.7539, 0.7017], ["O", 0.478, 0.4633, 0.6517], ["O", 0.8047, 0.4025, 0.7456], ["O", 0.6064, 0.5638, 0.8549], ["O", 0.191, 0.5394, 0.9181], ["O", 0.0113, 0.8828, 0.9166], ["O", 0.6073, 0.7186, 0.801], ["O", 0.1189, 0.1801, 0.753], ["O", 0.837, 0.6659, 0.9594], ["Ta", 0.0229, 0.3515, 0.9357], ["Ga", 0.4929, 0.6828, 0.9445], ["Ta", 0.292, 0.5155, 0.8842], ["O", 0.0366, 0.6555, 0.9192], ["O", 0.9126, 0.4263, 0.7966], ["O", 0.17, 0.3512, 0.9625], ["Ga", 0.1461, 0.9851, 0.667], ["Ga", 0.6609, 0.2261, 0.8382], ["O", 0.0085, 0.4971, 0.9618], ["Ga", 0.0792, 0.7947, 0.8376], ["O", 0.471, 0.6371, 0.7485], ["Ta", 0.919, 0.0913, 0.7389], ["O", 0.9834, 0.0474, 0.8656], ["O", 0.2557, 0.341, 0.8596], ["Ga", 0.8494, 0.0506, 0.8388], ["Ga", 0.6379, 0.7929, 0.7285], ["Ga", 0.9109, 0.7982, 0.7247], ["O", 0.9663, 0.9316, 0.7541], ["Ta", 0.8747, 0.4732, 0.71], ["O", 0.4755, 0.7097, 0.9057], ["Ga", 0.0403, 0.4011, 0.7739], ["O", 0.5069, 0.0994, 0.8573], ["O", 0.3321, 0.8807, 0.9073], ["O", 0.0708, 0.6274, 0.8359], ["O", 0.1163, 0.976, 0.7059], ["O", 0.6718, 0.8105, 0.96], ["O", 0.5105, 0.0064, 0.651], ["Ta", 0.5913, 0.5845, 0.775], ["O", 0.5225, 0.1749, 0.9122], ["O", 0.9612, 0.1596, 0.6993], ["O", 0.3923, 0.6274, 0.8524], ["O", 0.7672, 0.8256, 0.9057], ["Ga", 0.5145, 0.853, 0.6686], ["O", 0.7963, 0.4156, 0.8502], ["O", 0.2154, 0.9344, 0.859], ["O", 0.6835, 0.0212, 0.6876], ["O", 0.9546, 0.6698, 0.7124], ["O", 0.0445, 0.5179, 0.6502], ["Ga", 0.5329, 0.3081, 0.7198], ["Ga", 0.1478, 0.187, 0.883], ["O", 0.0646, 0.2459, 0.9105], ["Ga", 0.3261, 0.3496, 0.9449], ["O", 0.5606, 0.0522, 0.9618], ["O", 0.7981, 0.6273, 0.6496], ["Ga", 0.6372, 0.8746, 0.8936], ["Ga", 0.1831, 0.687, 0.667], ["O", 0.4738, 0.5151, 0.9609], ["O", 0.2535, 0.7198, 0.7034], ["O", 0.2436, 0.1829, 0.8113], ["Ta", 0.3085, 0.602, 0.7228], ["Ga", 0.2275, 0.1262, 0.7292], ["O", 0.8816, 0.1697, 0.6468], ["Ga", 0.6477, 0.4717, 0.6622], ["O", 0.9491, 0.0476, 0.8069], ["Ga", 0.4204, 0.2532, 0.7869], ["O", 0.5304, 0.1528, 0.7088], ["Ga", 0.7432, 0.4086, 0.7824], ["Ga", 0.0001, 0.3398, 0.6726], ["O", 0.1002, 0.4434, 0.8678], ["Ga", 0.259, 0.3575, 0.8193], ["Ta", 0.8641, 0.5294, 0.9335], ["O", 0.7599, 0.5318, 0.9031], ["O", 0.983, 0.9786, 0.65], ["Ta", 0.8301, 0.0019, 0.6715], ["O", 0.0832, 0.8752, 0.8031], ["O", 0.8695, 0.2051, 0.9592], ["O", 0.2483, 0.1138, 0.9023], ["O", 0.616, 0.2986, 0.6479], ["O", 0.8597, 0.3506, 0.9167], ["O", 0.3543, 0.419, 0.9087], ["O", 0.6808, 0.4578, 0.7005], ["Ga", 0.5769, 0.6961, 0.8399], ["O", 0.8223, 0.204, 0.8388], ["O", 0.1571, 0.3335, 0.6525], ["Ta", 0.3618, 0.0327, 0.8854], ["O", 0.2913, 0.0958, 0.7646], ["O", 0.9965, 0.988, 0.9623], ["O", 0.7333, 0.5622, 0.7927], ["O", 0.8259, 0.8798, 0.7021], ["O", 0.6854, 0.8876, 0.8536], ["O", 0.7076, 0.3547, 0.9583], ["Ta", 0.6658, 0.174, 0.9322], ["Ga", 0.9241, 0.8742, 0.8827], ["O", 0.9166, 0.2344, 0.7579], ["O", 0.421, 0.4309, 0.7972], ["O", 0.5928, 0.2607, 0.8033], ["O", 0.195, 0.8672, 0.9588], ["O", 0.9108, 0.7422, 0.857], ["O", 0.5415, 0.3749, 0.7571], ["O", 0.1893, 0.5351, 0.7557], ["O", 0.289, 0.4632, 0.6993], ["O", 0.6735, 0.8564, 0.6477], ["O", 0.6808, 0.044, 0.9081], ["Ga", 0.1573, 0.0034, 0.9407], ["O", 0.3505, 0.7112, 0.9603], ["Ta", 0.9846, 0.4364, 0.8373], ["Ga", 0.3106, 0.341, 0.6728], ["Ga", 0.759, 0.5578, 0.8632], ["O", 0.8131, 0.3159, 0.682], ["O", 0.3549, 0.2716, 0.7068], ["O", 0.2829, 0.1575, 0.652], ["Ta", 0.0914, 0.0324, 0.7878], ["Ga", 0.8477, 0.8335, 0.9423], ["O", 0.109, 0.385, 0.8114], ["Ga", 0.6276, 0.1653, 0.6763], ["O", 0.0391, 0.4594, 0.7058], ["O", 0.159, 0.8339, 0.651], ["O", 0.349, 0.7137, 0.6487], ["O", 0.7332, 0.9606, 0.7475]]}, "structure_after_r2scan": {"lattice_angstrom": [[9.567, 5.524, 0.0], [-9.567, 5.524, 0.0], [0.0, 0.0, 45.982]], "sites_fractional": [["Ga", 0.0005, 0.5008, 0.6103], ["Ga", 0.1636, 0.8317, 0.6097], ["Ga", 0.996, 0.9963, 0.6091], ["Ga", 0.1599, 0.3294, 0.6116], ["Ga", 0.3331, 0.6692, 0.6096], ["Ga", 0.3283, 0.1656, 0.612], ["Ga", 0.4922, 0.4939, 0.6109], ["Ga", 0.664, 0.83, 0.6077], ["Ga", 0.4984, 0.9987, 0.6106], ["Ga", 0.6605, 0.3248, 0.6089], ["Ga", 0.8267, 0.6593, 0.6115], ["Ga", 0.8353, 0.1646, 0.6082], ["N", 0.1657, 0.6676, 0.5959], ["N", 0.3314, 0.0006, 0.5972], ["N", 0.1621, 0.1651, 0.5963], ["N", 0.3283, 0.4981, 0.5975], ["N", 0.4988, 0.8337, 0.5953], ["N", 0.4934, 0.3293, 0.5959], ["N", 0.6597, 0.6603, 0.5964], ["N", 0.8316, 0.9962, 0.5949], ["N", 0.6665, 0.1619, 0.5959], ["N", 0.8307, 0.494, 0.5965], ["N", 0.9945, 0.8275, 0.5966], ["N", 0.9995, 0.3345, 0.5959], ["Ga", 0.1665, 0.6669, 0.5537], ["Ga", 0.3333, 0.0008, 0.5543], ["Ga", 0.1665, 0.167, 0.5541], ["Ga", 0.3328, 0.4996, 0.5544], ["Ga", 0.4997, 0.8337, 0.5534], ["Ga", 0.4985, 0.3327, 0.5539], ["Ga", 0.6657, 0.6651, 0.554], ["Ga", 0.8335, 0.9996, 0.553], ["Ga", 0.6666, 0.166, 0.5536], ["Ga", 0.8334, 0.4994, 0.5541], ["Ga", 0.9989, 0.8321, 0.554], ["Ga", 0.0008, 0.3342, 0.5537], ["N", 0.0, 0.5, 0.5398], ["N", 0.1667, 0.8333, 0.5398], ["N", 0.0, 0.0, 0.5398], ["N", 0.1667, 0.3333, 0.5398], ["N", 0.3333, 0.6667, 0.5398], ["N", 0.3333, 0.1667, 0.5398], ["N", 0.5, 0.5, 0.5398], ["N", 0.6667, 0.8333, 0.5398], ["N", 0.5, 0.0, 0.5398], ["N", 0.6667, 0.3333, 0.5398], ["N", 0.8333, 0.6667, 0.5398], ["N", 0.8333, 0.1667, 0.5398], ["Ga", 0.0, 0.5, 0.4972], ["Ga", 0.1667, 0.8333, 0.4972], ["Ga", 0.0, 0.0, 0.4972], ["Ga", 0.1667, 0.3333, 0.4972], ["Ga", 0.3333, 0.6667, 0.4972], ["Ga", 0.3333, 0.1667, 0.4972], ["Ga", 0.5, 0.5, 0.4972], ["Ga", 0.6667, 0.8333, 0.4972], ["Ga", 0.5, 0.0, 0.4972], ["Ga", 0.6667, 0.3333, 0.4972], ["Ga", 0.8333, 0.6667, 0.4972], ["Ga", 0.8333, 0.1667, 0.4972], ["N", 0.1667, 0.6667, 0.4833], ["N", 0.3333, 1.0, 0.4833], ["N", 0.1667, 0.1667, 0.4833], ["N", 0.3333, 0.5, 0.4833], ["N", 0.5, 0.8333, 0.4833], ["N", 0.5, 0.3333, 0.4833], ["N", 0.6667, 0.6667, 0.4833], ["N", 0.8333, 1.0, 0.4833], ["N", 0.6667, 0.1667, 0.4833], ["N", 0.8333, 0.5, 0.4833], ["N", 0.0, 0.8333, 0.4833], ["N", 1.0, 0.3333, 0.4833], ["Ga", 0.1667, 0.6667, 0.4407], ["Ga", 0.3333, 1.0, 0.4407], ["Ga", 0.1667, 0.1667, 0.4407], ["Ga", 0.3333, 0.5, 0.4407], ["Ga", 0.5, 0.8333, 0.4407], ["Ga", 0.5, 0.3333, 0.4407], ["Ga", 0.6667, 0.6667, 0.4407], ["Ga", 0.8333, 1.0, 0.4407], ["Ga", 0.6667, 0.1667, 0.4407], ["Ga", 0.8333, 0.5, 0.4407], ["Ga", 0.0, 0.8333, 0.4407], ["Ga", 1.0, 0.3333, 0.4407], ["N", 0.0, 0.5, 0.4268], ["N", 0.1667, 0.8333, 0.4268], ["N", 0.0, 0.0, 0.4268], ["N", 0.1667, 0.3333, 0.4268], ["N", 0.3333, 0.6667, 0.4268], ["N", 0.3333, 0.1667, 0.4268], ["N", 0.5, 0.5, 0.4268], ["N", 0.6667, 0.8333, 0.4268], ["N", 0.5, 0.0, 0.4268], ["N", 0.6667, 0.3333, 0.4268], ["N", 0.8333, 0.6667, 0.4268], ["N", 0.8333, 0.1667, 0.4268], ["Ga", 0.0, 0.5, 0.3843], ["Ga", 0.1667, 0.8333, 0.3843], ["Ga", 0.0, 0.0, 0.3843], ["Ga", 0.1667, 0.3333, 0.3843], ["Ga", 0.3333, 0.6667, 0.3843], ["Ga", 0.3333, 0.1667, 0.3843], ["Ga", 0.5, 0.5, 0.3843], ["Ga", 0.6667, 0.8333, 0.3843], ["Ga", 0.5, 0.0, 0.3843], ["Ga", 0.6667, 0.3333, 0.3843], ["Ga", 0.8333, 0.6667, 0.3843], ["Ga", 0.8333, 0.1667, 0.3843], ["N", 0.1667, 0.6667, 0.3703], ["N", 0.3333, 1.0, 0.3703], ["N", 0.1667, 0.1667, 0.3703], ["N", 0.3333, 0.5, 0.3703], ["N", 0.5, 0.8333, 0.3703], ["N", 0.5, 0.3333, 0.3703], ["N", 0.6667, 0.6667, 0.3703], ["N", 0.8333, 1.0, 0.3703], ["N", 0.6667, 0.1667, 0.3703], ["N", 0.8333, 0.5, 0.3703], ["N", 0.0, 0.8333, 0.3703], ["N", 1.0, 0.3333, 0.3703], ["H", 0.3333, 1.0, 0.3482], ["H", 0.1667, 0.1667, 0.3482], ["H", 0.3333, 0.5, 0.3482], ["H", 0.5, 0.8333, 0.3482], ["H", 0.6667, 0.6667, 0.3482], ["H", 0.6667, 0.1667, 0.3482], ["H", 0.8333, 0.5, 0.3482], ["H", 0.0, 0.8333, 0.3482], ["H", 1.0, 0.3333, 0.3482], ["Ga", 0.0029, 0.4991, 0.0014], ["Ga", 0.1713, 0.8372, 0.9988], ["Ga", 0.0015, 0.0015, 0.0014], ["Ga", 0.1681, 0.3361, 0.0028], ["Ga", 0.334, 0.6716, 0.0003], ["Ga", 0.333, 0.1673, 0.9996], ["Ga", 0.5022, 0.5041, 0.0011], ["Ga", 0.6696, 0.8338, 0.9999], ["Ga", 0.5088, 0.0058, 0.0], ["Ga", 0.6736, 0.3352, 0.9982], ["Ga", 0.8369, 0.6661, 0.0006], ["Ga", 0.8383, 0.1705, 0.9991], ["N", 0.1683, 0.6704, 0.0137], ["N", 0.339, 0.0041, 0.0131], ["N", 0.1684, 0.168, 0.0148], ["N", 0.3356, 0.5053, 0.0148], ["N", 0.5042, 0.8362, 0.0137], ["N", 0.5034, 0.3347, 0.0121], ["N", 0.6706, 0.6674, 0.0143], ["N", 0.8338, 0.0016, 0.0135], ["N", 0.6741, 0.1725, 0.0144], ["N", 0.8362, 0.5009, 0.0141], ["N", 0.0035, 0.8336, 0.0141], ["N", 0.0018, 0.3336, 0.0154], ["Ga", 0.167, 0.6676, 0.0563], ["Ga", 0.3342, 0.0005, 0.0559], ["Ga", 0.1669, 0.1666, 0.0569], ["Ga", 0.3337, 0.5012, 0.0569], ["Ga", 0.5008, 0.834, 0.0562], ["Ga", 0.5009, 0.3331, 0.0557], ["Ga", 0.6675, 0.667, 0.0566], ["Ga", 0.833, 0.0006, 0.0562], ["Ga", 0.6681, 0.168, 0.0562], ["Ga", 0.8332, 0.4998, 0.0564], ["Ga", 0.0007, 0.8329, 0.0564], ["Ga", 0.9995, 0.3329, 0.0571], ["N", 0.0, 0.5, 0.0704], ["N", 0.1667, 0.8333, 0.0704], ["N", 0.0, 0.0, 0.0704], ["N", 0.1667, 0.3333, 0.0704], ["N", 0.3333, 0.6667, 0.0704], ["N", 0.3333, 0.1667, 0.0704], ["N", 0.5, 0.5, 0.0704], ["N", 0.6667, 0.8333, 0.0704], ["N", 0.5, 0.0, 0.0704], ["N", 0.6667, 0.3333, 0.0704], ["N", 0.8333, 0.6667, 0.0704], ["N", 0.8333, 0.1667, 0.0704], ["Ga", 0.0, 0.5, 0.113], ["Ga", 0.1667, 0.8333, 0.113], ["Ga", 0.0, 0.0, 0.113], ["Ga", 0.1667, 0.3333, 0.113], ["Ga", 0.3333, 0.6667, 0.113], ["Ga", 0.3333, 0.1667, 0.113], ["Ga", 0.5, 0.5, 0.113], ["Ga", 0.6667, 0.8333, 0.113], ["Ga", 0.5, 0.0, 0.113], ["Ga", 0.6667, 0.3333, 0.113], ["Ga", 0.8333, 0.6667, 0.113], ["Ga", 0.8333, 0.1667, 0.113], ["N", 0.1667, 0.6667, 0.1269], ["N", 0.3333, 1.0, 0.1269], ["N", 0.1667, 0.1667, 0.1269], ["N", 0.3333, 0.5, 0.1269], ["N", 0.5, 0.8333, 0.1269], ["N", 0.5, 0.3333, 0.1269], ["N", 0.6667, 0.6667, 0.1269], ["N", 0.8333, 1.0, 0.1269], ["N", 0.6667, 0.1667, 0.1269], ["N", 0.8333, 0.5, 0.1269], ["N", 0.0, 0.8333, 0.1269], ["N", 1.0, 0.3333, 0.1269], ["Ga", 0.1667, 0.6667, 0.1694], ["Ga", 0.3333, 1.0, 0.1694], ["Ga", 0.1667, 0.1667, 0.1694], ["Ga", 0.3333, 0.5, 0.1694], ["Ga", 0.5, 0.8333, 0.1694], ["Ga", 0.5, 0.3333, 0.1694], ["Ga", 0.6667, 0.6667, 0.1694], ["Ga", 0.8333, 1.0, 0.1694], ["Ga", 0.6667, 0.1667, 0.1694], ["Ga", 0.8333, 0.5, 0.1694], ["Ga", 0.0, 0.8333, 0.1694], ["Ga", 1.0, 0.3333, 0.1694], ["N", 0.0, 0.5, 0.1834], ["N", 0.1667, 0.8333, 0.1834], ["N", 0.0, 0.0, 0.1834], ["N", 0.1667, 0.3333, 0.1834], ["N", 0.3333, 0.6667, 0.1834], ["N", 0.3333, 0.1667, 0.1834], ["N", 0.5, 0.5, 0.1834], ["N", 0.6667, 0.8333, 0.1834], ["N", 0.5, 0.0, 0.1834], ["N", 0.6667, 0.3333, 0.1834], ["N", 0.8333, 0.6667, 0.1834], ["N", 0.8333, 0.1667, 0.1834], ["Ga", 0.0, 0.5, 0.2259], ["Ga", 0.1667, 0.8333, 0.2259], ["Ga", 0.0, 0.0, 0.2259], ["Ga", 0.1667, 0.3333, 0.2259], ["Ga", 0.3333, 0.6667, 0.2259], ["Ga", 0.3333, 0.1667, 0.2259], ["Ga", 0.5, 0.5, 0.2259], ["Ga", 0.6667, 0.8333, 0.2259], ["Ga", 0.5, 0.0, 0.2259], ["Ga", 0.6667, 0.3333, 0.2259], ["Ga", 0.8333, 0.6667, 0.2259], ["Ga", 0.8333, 0.1667, 0.2259], ["N", 0.1667, 0.6667, 0.2398], ["N", 0.3333, 1.0, 0.2398], ["N", 0.1667, 0.1667, 0.2398], ["N", 0.3333, 0.5, 0.2398], ["N", 0.5, 0.8333, 0.2398], ["N", 0.5, 0.3333, 0.2398], ["N", 0.6667, 0.6667, 0.2398], ["N", 0.8333, 1.0, 0.2398], ["N", 0.6667, 0.1667, 0.2398], ["N", 0.8333, 0.5, 0.2398], ["N", 0.0, 0.8333, 0.2398], ["N", 1.0, 0.3333, 0.2398], ["H", 0.3333, 1.0, 0.262], ["H", 0.1667, 0.1667, 0.262], ["H", 0.3333, 0.5, 0.262], ["H", 0.5, 0.8333, 0.262], ["H", 0.6667, 0.6667, 0.262], ["H", 0.6667, 0.1667, 0.262], ["H", 0.8333, 0.5, 0.262], ["H", 0.0, 0.8333, 0.262], ["H", 1.0, 0.3333, 0.262], ["O", 0.2986, 0.1692, 0.9592], ["Ga", 0.2194, 0.7185, 0.9332], ["O", 0.7145, 0.6725, 0.7421], ["O", 0.4945, 0.7461, 0.7022], ["O", 0.4743, 0.4564, 0.6518], ["O", 0.7987, 0.3897, 0.7459], ["O", 0.6025, 0.5461, 0.8552], ["O", 0.1879, 0.5229, 0.9176], ["O", 0.0087, 0.8695, 0.9165], ["O", 0.5986, 0.6986, 0.8008], ["O", 0.1129, 0.1645, 0.754], ["O", 0.837, 0.6554, 0.9594], ["Ta", 0.0236, 0.3405, 0.935], ["Ga", 0.4919, 0.6718, 0.9442], ["Ta", 0.2885, 0.4958, 0.8838], ["O", 0.0363, 0.6429, 0.9193], ["O", 0.9084, 0.408, 0.7969], ["O", 0.1685, 0.3408, 0.9625], ["Ga", 0.1421, 0.9796, 0.6668], ["Ga", 0.6568, 0.2069, 0.8378], ["O", 0.0079, 0.4856, 0.9617], ["Ga", 0.0771, 0.7749, 0.8379], ["O", 0.4641, 0.6197, 0.7482], ["Ta", 0.9139, 0.0756, 0.7396], ["O", 0.9795, 0.0292, 0.8657], ["O", 0.2522, 0.3207, 0.8598], ["Ga", 0.8462, 0.0316, 0.8386], ["Ga", 0.63, 0.7772, 0.729], ["Ga", 0.9001, 0.7809, 0.7243], ["O", 0.9634, 0.9147, 0.7537], ["Ta", 0.869, 0.4607, 0.7103], ["O", 0.4733, 0.6952, 0.9054], ["Ga", 0.0372, 0.3838, 0.7741], ["O", 0.5044, 0.0802, 0.8572], ["O", 0.3339, 0.8652, 0.9075], ["O", 0.0657, 0.6064, 0.8365], ["O", 0.1107, 0.9654, 0.7054], ["O", 0.6705, 0.8001, 0.9599], ["O", 0.5097, 0.0013, 0.6506], ["Ta", 0.5829, 0.5646, 0.7747], ["O", 0.5236, 0.1599, 0.9121], ["O", 0.9566, 0.1445, 0.7002], ["O", 0.3875, 0.6075, 0.8522], ["O", 0.7632, 0.8077, 0.9055], ["Ga", 0.5118, 0.8473, 0.669], ["O", 0.79, 0.3958, 0.8501], ["O", 0.2138, 0.9139, 0.8594], ["O", 0.6799, 0.0142, 0.6877], ["O", 0.948, 0.6569, 0.7111], ["O", 0.0423, 0.5131, 0.65], ["Ga", 0.5246, 0.2951, 0.7194], ["Ga", 0.1436, 0.1672, 0.8832], ["O", 0.0643, 0.2305, 0.9107], ["Ga", 0.3248, 0.3387, 0.945], ["O", 0.5618, 0.0407, 0.962], ["O", 0.7934, 0.6209, 0.6496], ["Ga", 0.6351, 0.859, 0.8934], ["Ga", 0.1787, 0.6824, 0.6673], ["O", 0.472, 0.5052, 0.961], ["O", 0.246, 0.7098, 0.7038], ["O", 0.2379, 0.1627, 0.8114], ["Ta", 0.3013, 0.5911, 0.7227], ["Ga", 0.2208, 0.1126, 0.7293], ["O", 0.8786, 0.1634, 0.6472], ["Ga", 0.6442, 0.4646, 0.6624], ["O", 0.9442, 0.0277, 0.8067], ["Ga", 0.4142, 0.2343, 0.787], ["O", 0.5229, 0.141, 0.708], ["Ga", 0.7404, 0.3922, 0.783], ["Ga", 0.9977, 0.3348, 0.6718], ["O", 0.0954, 0.4223, 0.868], ["Ga", 0.2528, 0.3365, 0.8195], ["Ta", 0.8623, 0.5176, 0.9336], ["O", 0.7595, 0.518, 0.9029], ["O", 0.9792, 0.9734, 0.6498], ["Ta", 0.827, 0.9939, 0.6721], ["O", 0.0803, 0.8552, 0.8034], ["O", 0.8674, 0.1944, 0.9591], ["O", 0.2476, 0.0972, 0.9023], ["O", 0.6127, 0.2927, 0.6476], ["O", 0.8594, 0.3382, 0.9165], ["O", 0.355, 0.4054, 0.9088], ["O", 0.6746, 0.4452, 0.7007], ["Ga", 0.5725, 0.6771, 0.8396], ["O", 0.8178, 0.1845, 0.8388], ["O", 0.1537, 0.3265, 0.6523], ["Ta", 0.3609, 0.0155, 0.8854], ["O", 0.2844, 0.078, 0.7642], ["O", 0.9953, 0.9779, 0.9619], ["O", 0.726, 0.5439, 0.7924], ["O", 0.8164, 0.8645, 0.7019], ["O", 0.6822, 0.8694, 0.8534], ["O", 0.709, 0.3452, 0.9584], ["Ta", 0.6675, 0.16, 0.9321], ["Ga", 0.9195, 0.8549, 0.8826], ["O", 0.9101, 0.2194, 0.7579], ["O", 0.4148, 0.4122, 0.7975], ["O", 0.5877, 0.2429, 0.8032], ["O", 0.194, 0.8573, 0.9586], ["O", 0.9074, 0.7236, 0.8568], ["O", 0.5302, 0.3576, 0.7569], ["O", 0.1844, 0.5206, 0.756], ["O", 0.2854, 0.4555, 0.6989], ["O", 0.669, 0.8509, 0.6478], ["O", 0.6828, 0.0292, 0.9085], ["Ga", 0.1558, 0.9914, 0.9403], ["O", 0.3481, 0.6984, 0.96], ["Ta", 0.9789, 0.4151, 0.8376], ["Ga", 0.3063, 0.3323, 0.6727], ["Ga", 0.7551, 0.5391, 0.8629], ["O", 0.8089, 0.3085, 0.6815], ["O", 0.3465, 0.2601, 0.7068], ["O", 0.2793, 0.1516, 0.6516], ["Ta", 0.0866, 0.011, 0.7878], ["Ga", 0.8467, 0.8223, 0.942], ["O", 0.1037, 0.3654, 0.8116], ["Ga", 0.6239, 0.1577, 0.6759], ["O", 0.0343, 0.4468, 0.7058], ["O", 0.1549, 0.8285, 0.6509], ["O", 0.3453, 0.7111, 0.6489], ["O", 0.7284, 0.9441, 0.7482]]}, "definitions": "The barrier for holes is the channel's valence edge less the insulator's, and that for electrons is the insulator's conduction edge less the channel's. By our own rule, the glass's valence edge passes over one filled level for every 20 anions, which in oxides usually puts it 0.2 to 0.7 eV under the highest, and with nitrogen can put it further. Its conduction edge passes over up to as many empty levels that are spread over fewer than ten atoms.", "notes_on_the_results": {"known_limit": "Against 12 measured cases on GaN and SiC, ten of this method's conduction edges were within about 0.8 eV, as often high as low. MgO's was about 3 eV too low, and that of an oxide of Al and Ti 1.5 eV too high. So a change in the barrier for electrons between insulators was no better than predicting none. "}, "run_times": ["r²SCAN and HSE06 on the channel's crystal (4 atoms): 11 s on 16 vCPUs (Intel Xeon).", "melt, quench and vibrations of the glass with PET-MAD, 6 runs (112 atoms): 1,640 to 2,777 s each on 4 vCPUs (AMD EPYC).", "r²SCAN relaxation of the glass in the DFT code, 6 runs (112 atoms): 153 to 510 s each on 16 vCPUs (AMD EPYC, Intel Xeon).", "levels of the glass in the DFT code, once with HSE06 and twice with dielectric-dependent PBE0, 6 runs (112 atoms): 334 to 880 s each on 16 vCPUs (AMD EPYC, Intel Xeon).", "melt and quench of the insulator on the channel with PET-MAD, 10 runs (289 atoms): 1,078 to 2,201 s each on 16 vCPUs (AMD EPYC).", "r²SCAN relaxation of the stack in the DFT code, 10 runs (379 atoms): 323 to 962 s each on 16 vCPUs (AMD EPYC, Intel Xeon)."]}